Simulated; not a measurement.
{"material": "Ru(0001) on LaScO₃(100) (orthorhombic perovskite structure)", "family": "metal films on oxides and halides", "design": {"metal": "Ru(0001)", "substrate": "LaScO3(100)"}, "interface": "Ru(0001) on LaScO₃(100) (orthorhombic perovskite structure)", "metal_structure": "hcp", "model": "A clean film on a clean face, at 0 K. It is strained to a common cell with at least six of its atoms to a layer, and never to a smaller one or a multiple of that, even where the two lattices match, so it usually meets the face at many different sites. The work of adhesion is the work to part them, or twice the metal's surface energy if that is less. The contact angle follows from it by the Young–Dupré equation.", "method": "r²SCAN+rVV10 with PAW at 450 eV, in the DFT code. The learned potential PET-MAD searched for the face's reconstruction and the film's placing, and DFT relaxed the lowest that it found, with the ceramic's lower half held and the film's outer layers rigid. There is no dipole correction. Each material's crystal and surface energy, and an insulator's band edges, were calculated once beforehand, and aren't among this design's timed runs.", "check_against_measurements": {"summary": "The work of adhesion was compared with published wetting, mostly read at second hand (Harding 1970, Ogino 1973, Li 1992, Gladkikh 2015, and others). Nearly all is of liquid drops, whose works were divided by 0.78, the median ratio of the liquids' measured tensions to the calculated surface energies. On 46 pairs, changes were 0.73 J/m² off, against 0.84 for predicting none, but changes of substrate alone were no better than predicting none, and Fe, Co and Ni on silica came out about 1 J/m² too low. So the least change is supported only for a change of metal. A single contact angle, fitted to all pairs, does better, at 0.60. Pairs that reacted in the laboratory were left out, though some are allowed here, such as Ti on MgO. The angle was not scored, and the height and the barrier are unchecked. Three pairs that were found later, on Y₂O₃ and BaTiO₃, were missed by 0.4 to 0.6 J/m², and leave those figures nearly as they are. Only 16 of the listed crystals were compared, so the rest are unchecked, as are films of Sb, Bi and compounds.", "properties": {"work of adhesion": {"bar": "missed, with an error in a change of 0.73 J/m² where at most 0.45 was allowed, and 73% of signs right where 80% were needed", "least_change_taken_as_resolved": "0.8 J/m²"}}, "failed": {"a work of adhesion's change between two substrates": "an error in a change of 0.68 J/m², against a bar of 0.45 and 0.60 for predicting no change"}}, "known_limit": "The work to part is the strained film's, while the metal's surface energy is the unstrained one. The contact angle, the cap on the work of adhesion and any interface energy therefore mix the two, and may be biased where the strain changes the film's area by over 5%, as it does in this cell. The size of that bias wasn't calculated.", "work_of_adhesion_J_per_m2": 1.76, "work_to_part_J_per_m2": 1.76, "work_to_part_before_sides_relax_J_per_m2": 2.35, "work_to_part_by_PET_MAD_J_per_m2": 1.26, "given_back_as_sides_relax_J_per_m2": {"film": 0.08, "ceramic": 0.51}, "contact_angle_degrees": 117, "metal_surface_energy_J_per_m2": 3.24, "ceramic_surface_energy_mean_of_both_faces_J_per_m2": 1.45, "first_layer_above_highest_ceramic_atom_angstrom": 1.62, "first_layer_to_nearest_ceramic_atom": {"Ru–O": {"least_angstrom": 2.01, "mean_angstrom": 2.56, "film_atoms": 20, "film_atoms_near_the_least": 13, "near_means_within_angstrom": 0.35}, "Ru–La": {"least_angstrom": 2.9, "mean_angstrom": 3.52, "film_atoms": 20, "film_atoms_near_the_least": 5, "near_means_within_angstrom": 0.35}, "Ru–Sc": {"least_angstrom": 2.87, "mean_angstrom": 3.4, "film_atoms": 20, "film_atoms_near_the_least": 7, "near_means_within_angstrom": 0.35}}, "in_the_top_angstrom_of_a_cell_of_the_bare_face": "4 O, 1 La and 2 Sc", "area_angstrom2": 137.2, "film_principal_strains": [0.0507, 0.0372], "angle_as_laid_between_film_shortest_in_plane_bond_and_face_shortest_repeat_degrees": 0.0, "k_mesh": [5, 1, 1], "electron_barrier_with_HSE06_edges_eV": 2.43, "ceramic_HSE06_gap_on_its_mesh_eV": 5.86, "barrier_range_over_the_middle_atoms_eV": 0.57, "barrier_definition": "The bulk's HSE06 conduction edge, lined up on the electrostatic potential at the slab's middle atoms, less the slab's r²SCAN+rVV10 Fermi level. The range is the span of those atoms' line-ups. That span is between single sites of a thin, relaxed slab, and isn't the mean's error. In 173 test designs the innermost atoms alone moved the mean by at most about 0.25 eV.", "bulk_HSE06_and_r2SCAN_edges_seconds_on_16_CPUs": 309, "crystals": ["LaScO₃ is indexed in Pnma, with a = 5.776 Å, b = 8.071 Å, c = 5.665 Å, as DFT relaxed it. It started from the Crystallography Open Database's entry 1532823, which PET-MAD relaxed first."], "structure_relaxed_by_PET_MAD": {"cell_angstrom": [[0.0, 5.665, 0.0], [-24.214, 0.0, 0.0], [0.0, 0.0, 29.621]], "elements": ["O", "O", "O", "O", "O", "O", "La", "La", "La", "O", "O", "O", "Sc", "Sc", "Sc", "Sc", "Sc", "Sc", "O", "O", "O", "La", "La", "La", "O", "O", "O", "O", "O", "O", "O", "O", "O", "O", "O", "O", "La", "La", "La", "O", "O", "O", "Sc", "Sc", "Sc", "Sc", "Sc", "Sc", "O", "O", "O", "La", "La", "La", "O", "O", "O", "O", "O", "O", "O", "O", "O", "O", "O", "O", "La", "La", "La", "O", "O", "O", "Sc", "Sc", "Sc", "Sc", "Sc", "Sc", "O", "O", "O", "La", "La", "La", "O", "O", "O", "O", "O", "O", "O", "O", "O", "O", "O", "O", "La", "La", "La", "O", "O", "O", "Sc", "Sc", "Sc", "Sc", "Sc", "Sc", "O", "O", "O", "La", "La", "La", "O", "O", "O", "O", "O", "O", "Ru", "Ru", "Ru", "Ru", "Ru", "Ru", "Ru", "Ru", "Ru", "Ru", "Ru", "Ru", "Ru", "Ru", "Ru", "Ru", "Ru", "Ru", "Ru", "Ru", "Ru", "Ru", "Ru", "Ru", "Ru", "Ru", "Ru", "Ru", "Ru", "Ru", "Ru", "Ru", "Ru", "Ru", "Ru", "Ru", "Ru", "Ru", "Ru", "Ru", "Ru", "Ru", "Ru", "Ru", "Ru", "Ru", "Ru", "Ru", "Ru", "Ru", "Ru", "Ru", "Ru", "Ru", "Ru", "Ru", "Ru", "Ru", "Ru", "Ru", "Ru", "Ru", "Ru", "Ru", "Ru", "Ru", "Ru", "Ru", "Ru", "Ru", "Ru", "Ru", "Ru", "Ru", "Ru", "Ru", "Ru", "Ru", "Ru", "Ru"], "positions_angstrom": [[-4.155, 0.891, 5.501], [-12.227, 0.891, 5.501], [-20.298, 0.891, 5.501], [-7.952, 0.891, 5.5], [-16.024, 0.891, 5.5], [-24.095, 0.891, 5.5], [-2.018, 0.109, 6.211], [-10.09, 0.109, 6.211], [-18.161, 0.109, 6.211], [-6.054, 3.338, 6.114], [-14.126, 3.338, 6.114], [-22.197, 3.338, 6.114], [-24.113, 2.668, 6.434], [-7.97, 2.668, 6.434], [-16.042, 2.668, 6.434], [-4.138, 2.668, 6.433], [-12.209, 2.668, 6.433], [-20.281, 2.668, 6.433], [-2.018, 2.457, 6.499], [-10.09, 2.457, 6.499], [-18.161, 2.457, 6.499], [-6.055, 5.635, 6.536], [-14.126, 5.635, 6.536], [-22.197, 5.635, 6.536], [-3.653, 4.466, 7.526], [-11.725, 4.466, 7.526], [-19.796, 4.466, 7.526], [-0.382, 4.466, 7.526], [-8.454, 4.466, 7.526], [-16.525, 4.466, 7.526], [-4.447, 1.719, 8.154], [-12.518, 1.719, 8.154], [-20.59, 1.719, 8.154], [-7.659, 1.718, 8.153], [-15.73, 1.718, 8.153], [-23.802, 1.718, 8.153], [-2.019, 2.933, 8.971], [-10.09, 2.933, 8.971], [-18.162, 2.933, 8.971], [-6.054, 5.099, 9.076], [-14.125, 5.099, 9.076], [-22.196, 5.099, 9.076], [-24.192, 5.636, 9.234], [-8.049, 5.636, 9.234], [-16.12, 5.636, 9.234], [-4.059, 5.636, 9.233], [-12.13, 5.636, 9.233], [-20.202, 5.636, 9.233], [-2.018, 0.529, 9.326], [-10.09, 0.529, 9.326], [-18.161, 0.529, 9.326], [-6.054, 2.774, 9.602], [-14.125, 2.774, 9.602], [-22.197, 2.774, 9.602], [-3.618, 3.99, 10.446], [-11.69, 3.99, 10.446], [-19.761, 3.99, 10.446], [-0.418, 3.99, 10.446], [-8.489, 3.99, 10.446], [-16.56, 3.99, 10.446], [-4.399, 1.138, 11.02], [-12.497, 1.132, 10.981], [-20.619, 1.16, 10.963], [-7.634, 1.163, 10.976], [-15.738, 1.133, 10.979], [-23.848, 1.141, 11.006], [-2.017, 5.606, 11.847], [-10.129, 5.61, 11.918], [-18.12, 5.605, 11.936], [-6.017, 3.338, 12.088], [-14.121, 3.334, 12.019], [-22.228, 3.332, 12.084], [-0.045, 2.832, 12.16], [-8.098, 2.833, 12.142], [-16.152, 2.813, 12.143], [-3.986, 2.828, 12.182], [-12.1, 2.814, 12.144], [-20.147, 2.82, 12.134], [-2.018, 2.268, 12.353], [-10.077, 2.296, 12.333], [-18.168, 2.293, 12.322], [-6.07, 0.06, 12.388], [-14.126, 0.059, 12.423], [-22.181, 0.058, 12.371], [-3.548, 4.508, 13.447], [-11.752, 4.53, 13.272], [-19.846, 4.486, 13.334], [-0.464, 4.544, 13.379], [-8.404, 4.517, 13.328], [-16.472, 4.529, 13.263], [-4.291, 1.707, 13.988], [-12.491, 1.633, 13.859], [-20.552, 1.673, 13.875], [-7.677, 1.698, 13.903], [-15.762, 1.635, 13.856], [-23.967, 1.724, 13.958], [-1.967, 2.856, 14.827], [-10.095, 2.822, 14.77], [-18.184, 2.799, 14.781], [-6.016, 5.254, 14.731], [-14.132, 5.239, 14.87], [-22.212, 5.289, 14.72], [-0.012, 5.674, 15.1], [-8.126, 5.669, 15.04], [-16.207, 5.602, 15.048], [-3.993, 5.687, 15.126], [-12.056, 5.607, 15.056], [-20.127, 5.649, 15.021], [-2.013, 0.547, 15.486], [-10.079, 0.474, 14.875], [-18.171, 0.45, 14.809], [-6.058, 2.94, 15.07], [-14.139, 2.874, 15.135], [-22.187, 2.943, 15.043], [-3.829, 3.78, 16.312], [-11.921, 3.714, 15.809], [-20.044, 3.863, 16.156], [-0.083, 3.813, 16.085], [-8.274, 3.906, 16.143], [-16.378, 3.721, 15.825], [-2.086, 0.791, 17.727], [-2.228, 3.685, 17.908], [-4.56, 2.229, 17.79], [-6.951, 0.847, 17.869], [-4.592, 5.034, 17.858], [-7.052, 3.678, 17.883], [-9.346, 2.177, 17.908], [-11.828, 0.887, 17.887], [-9.341, 4.989, 17.848], [-11.836, 3.675, 17.814], [-14.236, 2.129, 17.942], [-16.628, 0.914, 17.879], [-14.234, 5.185, 17.843], [-16.594, 3.668, 17.824], [-19.119, 2.11, 17.866], [-21.519, 0.881, 17.852], [-19.147, 5.086, 17.848], [-21.359, 3.666, 17.9], [-23.889, 2.27, 17.782], [-23.938, 4.914, 17.861], [-1.317, 2.204, 19.83], [-1.321, 5.111, 19.861], [-3.776, 3.626, 19.919], [-6.141, 2.235, 19.867], [-3.741, 0.824, 19.82], [-6.164, 5.082, 19.894], [-8.602, 3.642, 19.921], [-11.018, 2.273, 19.886], [-8.596, 0.777, 19.886], [-11.004, 5.067, 19.85], [-13.412, 3.68, 19.872], [-15.876, 2.277, 19.908], [-13.41, 0.784, 19.924], [-15.854, 5.072, 19.867], [-18.251, 3.648, 19.859], [-20.705, 2.214, 19.904], [-18.274, 0.798, 19.868], [-20.696, 5.108, 19.904], [-23.096, 3.617, 19.887], [-23.15, 0.817, 19.844], [-2.126, 0.817, 21.993], [-2.126, 3.649, 21.993], [-4.548, 2.233, 21.993], [-6.969, 0.817, 21.993], [-4.548, 5.066, 21.993], [-6.969, 3.649, 21.993], [-9.39, 2.233, 21.993], [-11.812, 0.817, 21.993], [-9.39, 5.066, 21.993], [-11.812, 3.649, 21.993], [-14.233, 2.233, 21.993], [-16.655, 0.817, 21.993], [-14.233, 5.066, 21.993], [-16.655, 3.649, 21.993], [-19.076, 2.233, 21.993], [-21.498, 0.817, 21.993], [-19.076, 5.066, 21.993], [-21.498, 3.649, 21.993], [-23.919, 2.233, 21.993], [-23.919, 5.066, 21.993], [-1.319, 2.233, 24.121], [-1.319, 5.066, 24.121], [-3.741, 3.649, 24.121], [-6.162, 2.233, 24.121], [-3.741, 0.817, 24.121], [-6.162, 5.066, 24.121], [-8.583, 3.649, 24.121], [-11.005, 2.233, 24.121], [-8.583, 0.817, 24.121], [-11.005, 5.066, 24.121], [-13.426, 3.649, 24.121], [-15.848, 2.233, 24.121], [-13.426, 0.817, 24.121], [-15.848, 5.066, 24.121], [-18.269, 3.649, 24.121], [-20.69, 2.233, 24.121], [-18.269, 0.817, 24.121], [-20.69, 5.066, 24.121], [-23.112, 3.649, 24.121], [-23.112, 0.817, 24.121]]}, "structure_relaxed_by_DFT": {"cell_angstrom": [[0.0, 5.665, 0.0], [-24.214, 0.0, 0.0], [0.0, 0.0, 29.621]], "elements": ["O", "O", "O", "O", "O", "O", "La", "La", "La", "O", "O", "O", "Sc", "Sc", "Sc", "Sc", "Sc", "Sc", "O", "O", "O", "La", "La", "La", "O", "O", "O", "O", "O", "O", "O", "O", "O", "O", "O", "O", "La", "La", "La", "O", "O", "O", "Sc", "Sc", "Sc", "Sc", "Sc", "Sc", "O", "O", "O", "La", "La", "La", "O", "O", "O", "O", "O", "O", "O", "O", "O", "O", "O", "O", "La", "La", "La", "O", "O", "O", "Sc", "Sc", "Sc", "Sc", "Sc", "Sc", "O", "O", "O", "La", "La", "La", "O", "O", "O", "O", "O", "O", "O", "O", "O", "O", "O", "O", "La", "La", "La", "O", "O", "O", "Sc", "Sc", "Sc", "Sc", "Sc", "Sc", "O", "O", "O", "La", "La", "La", "O", "O", "O", "O", "O", "O", "Ru", "Ru", "Ru", "Ru", "Ru", "Ru", "Ru", "Ru", "Ru", "Ru", "Ru", "Ru", "Ru", "Ru", "Ru", "Ru", "Ru", "Ru", "Ru", "Ru", "Ru", "Ru", "Ru", "Ru", "Ru", "Ru", "Ru", "Ru", "Ru", "Ru", "Ru", "Ru", "Ru", "Ru", "Ru", "Ru", "Ru", "Ru", "Ru", "Ru", "Ru", "Ru", "Ru", "Ru", "Ru", "Ru", "Ru", "Ru", "Ru", "Ru", "Ru", "Ru", "Ru", "Ru", "Ru", "Ru", "Ru", "Ru", "Ru", "Ru", "Ru", "Ru", "Ru", "Ru", "Ru", "Ru", "Ru", "Ru", "Ru", "Ru", "Ru", "Ru", "Ru", "Ru", "Ru", "Ru", "Ru", "Ru", "Ru", "Ru"], "positions_angstrom": [[-4.155, 0.891, 5.501], [-12.227, 0.891, 5.501], [-20.298, 0.891, 5.501], [-7.952, 0.891, 5.5], [-16.024, 0.891, 5.5], [-24.095, 0.891, 5.5], [-2.018, 0.109, 6.211], [-10.09, 0.109, 6.211], [-18.161, 0.109, 6.211], [-6.054, 3.338, 6.114], [-14.126, 3.338, 6.114], [-22.197, 3.338, 6.114], [-24.113, 2.668, 6.434], [-7.97, 2.668, 6.434], [-16.042, 2.668, 6.434], [-4.138, 2.668, 6.433], [-12.209, 2.668, 6.433], [-20.281, 2.668, 6.433], [-2.018, 2.457, 6.499], [-10.09, 2.457, 6.499], [-18.161, 2.457, 6.499], [-6.055, 5.635, 6.536], [-14.126, 5.635, 6.536], [-22.197, 5.635, 6.536], [-3.653, 4.466, 7.526], [-11.725, 4.466, 7.526], [-19.796, 4.466, 7.526], [-0.382, 4.466, 7.526], [-8.454, 4.466, 7.526], [-16.525, 4.466, 7.526], [-4.447, 1.719, 8.154], [-12.518, 1.719, 8.154], [-20.59, 1.719, 8.154], [-7.659, 1.718, 8.153], [-15.73, 1.718, 8.153], [-23.802, 1.718, 8.153], [-2.019, 2.933, 8.971], [-10.09, 2.933, 8.971], [-18.162, 2.933, 8.971], [-6.054, 5.099, 9.076], [-14.125, 5.099, 9.076], [-22.196, 5.099, 9.076], [-24.192, 5.636, 9.234], [-8.049, 5.636, 9.234], [-16.12, 5.636, 9.234], [-4.059, 5.636, 9.233], [-12.13, 5.636, 9.233], [-20.202, 5.636, 9.233], [-2.018, 0.529, 9.326], [-10.09, 0.529, 9.326], [-18.161, 0.529, 9.326], [-6.054, 2.774, 9.602], [-14.125, 2.774, 9.602], [-22.197, 2.774, 9.602], [-3.618, 3.99, 10.446], [-11.69, 3.99, 10.446], [-19.761, 3.99, 10.446], [-0.418, 3.99, 10.446], [-8.489, 3.99, 10.446], [-16.56, 3.99, 10.446], [-4.395, 1.128, 11.013], [-12.52, 1.124, 10.972], [-20.627, 1.147, 10.958], [-7.627, 1.144, 10.967], [-15.733, 1.124, 10.973], [-23.856, 1.133, 11.002], [-2.022, 5.598, 11.838], [-10.136, 5.582, 11.946], [-18.118, 5.588, 11.954], [-6.022, 3.311, 12.073], [-14.126, 3.324, 12.02], [-22.232, 3.312, 12.073], [-0.046, 2.815, 12.162], [-8.104, 2.798, 12.131], [-16.148, 2.8, 12.126], [-3.993, 2.813, 12.177], [-12.11, 2.799, 12.125], [-20.148, 2.8, 12.122], [-2.021, 2.257, 12.339], [-10.086, 2.284, 12.271], [-18.167, 2.292, 12.27], [-6.073, 0.03, 12.385], [-14.129, 0.044, 12.434], [-22.181, 0.036, 12.368], [-3.557, 4.503, 13.401], [-11.799, 4.507, 13.255], [-19.86, 4.443, 13.33], [-0.469, 4.516, 13.373], [-8.405, 4.444, 13.336], [-16.449, 4.507, 13.256], [-4.308, 1.689, 13.971], [-12.474, 1.63, 13.842], [-20.555, 1.637, 13.853], [-7.691, 1.629, 13.874], [-15.789, 1.634, 13.841], [-23.96, 1.697, 13.95], [-1.99, 2.836, 14.823], [-10.147, 2.771, 14.721], [-18.145, 2.776, 14.73], [-6.036, 5.194, 14.719], [-14.139, 5.263, 14.922], [-22.208, 5.247, 14.71], [-0.022, 5.639, 15.061], [-8.14, 5.604, 15.028], [-16.217, 5.602, 15.045], [-4.005, 5.64, 15.083], [-12.058, 5.598, 15.055], [-20.122, 5.617, 15.006], [-2.019, 0.525, 15.469], [-10.079, 0.423, 14.788], [-18.183, 0.425, 14.733], [-6.089, 2.873, 15.071], [-14.14, 2.881, 15.099], [-22.169, 2.906, 15.038], [-3.835, 3.808, 16.222], [-11.926, 3.721, 15.799], [-19.947, 3.82, 16.177], [-0.074, 3.792, 16.099], [-8.431, 3.813, 16.197], [-16.38, 3.735, 15.819], [-2.089, 0.819, 17.733], [-2.201, 3.749, 17.904], [-4.506, 2.348, 17.791], [-6.945, 0.886, 17.826], [-4.543, 5.045, 17.854], [-7.016, 3.779, 17.876], [-9.251, 2.376, 17.837], [-11.852, 0.933, 17.857], [-9.312, 5.073, 17.852], [-11.829, 3.727, 17.81], [-14.211, 2.19, 17.915], [-16.569, 0.958, 17.845], [-14.197, 5.257, 17.818], [-16.576, 3.717, 17.826], [-19.122, 2.316, 17.831], [-21.481, 0.908, 17.816], [-19.118, 5.114, 17.852], [-21.341, 3.741, 17.886], [-23.902, 2.375, 17.778], [-23.913, 5.006, 17.841], [-1.31, 2.279, 19.816], [-1.297, 5.151, 19.843], [-3.743, 3.704, 19.909], [-6.128, 2.288, 19.83], [-3.735, 0.885, 19.794], [-6.139, 5.166, 19.863], [-8.571, 3.728, 19.913], [-10.972, 2.31, 19.828], [-8.578, 0.898, 19.828], [-10.993, 5.144, 19.829], [-13.41, 3.737, 19.843], [-15.854, 2.316, 19.878], [-13.383, 0.874, 19.881], [-15.842, 5.15, 19.833], [-18.239, 3.716, 19.858], [-20.694, 2.255, 19.866], [-18.254, 0.895, 19.802], [-20.692, 5.186, 19.877], [-23.08, 3.696, 19.859], [-23.124, 0.886, 19.804], [-2.105, 0.886, 21.91], [-2.105, 3.718, 21.91], [-4.526, 2.302, 21.91], [-6.947, 0.886, 21.91], [-4.526, 5.135, 21.91], [-6.947, 3.718, 21.91], [-9.369, 2.302, 21.91], [-11.79, 0.886, 21.91], [-9.369, 5.135, 21.91], [-11.79, 3.718, 21.91], [-14.212, 2.302, 21.91], [-16.633, 0.886, 21.91], [-14.212, 5.135, 21.91], [-16.633, 3.718, 21.91], [-19.054, 2.302, 21.91], [-21.476, 0.886, 21.91], [-19.054, 5.135, 21.91], [-21.476, 3.718, 21.91], [-23.897, 2.302, 21.91], [-23.897, 5.135, 21.91], [-1.298, 2.302, 24.038], [-1.298, 5.135, 24.038], [-3.719, 3.718, 24.038], [-6.14, 2.302, 24.038], [-3.719, 0.886, 24.038], [-6.14, 5.135, 24.038], [-8.562, 3.718, 24.038], [-10.983, 2.302, 24.038], [-8.562, 0.886, 24.038], [-10.983, 5.135, 24.038], [-13.404, 3.718, 24.038], [-15.826, 2.302, 24.038], [-13.404, 0.886, 24.038], [-15.826, 5.135, 24.038], [-18.247, 3.718, 24.038], [-20.669, 2.302, 24.038], [-18.247, 0.886, 24.038], [-20.669, 5.135, 24.038], [-23.09, 3.718, 24.038], [-23.09, 0.886, 24.038]]}, "notes_on_the_results": {"warnings": ["The ceramic's top, from which the height is taken, is at its highest O, and 0.30 Å above the bare face's. Of the atoms in its outer 1 Å, 5 of 10 O have risen by 0.17 to 0.30 Å, 4 of 10 O have sunk by 0.10 to 0.57 Å and 3 of 3 La have sunk by 0.11 to 0.17 Å. The rest have kept their heights within 0.1 Å."]}, "run_times": ["search of a film's placings with PET-MAD (200 atoms): 197 s on 16 vCPUs (AMD EPYC).", "r²SCAN+rVV10 relaxation of a slab, 5 runs (80 to 200 atoms): 102 to 1,022 s each on 16 vCPUs (AMD EPYC).", "r²SCAN+rVV10 levels of a slab (200 atoms): 169 s on 16 vCPUs (AMD EPYC)."]}